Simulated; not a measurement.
{"material": "amorphous SiO₂/largely crystalline HfO₂ with an oxide layer of 75% Sr and 25% In", "family": "dipole layers between amorphous silica and largely crystalline hafnia", "design": {"dopant": "Sr", "codopant": "In", "share": 25}, "added_cations_1e14_per_cm2": {"In": 1.81, "Sr": 5.44}, "method": "Learned potentials made this structure. NEP89 quenched the two films, and PET-MAD relaxed them, and then, with every mass set to 25 u, melted the middle of the stack at 5000 K, held it at 3200 K for 4.5 ps, cooled it to 1400 K in 9 ps and then to 100 K, and relaxed it. r²SCAN at 500 eV (PAW, Γ point, dipole correction) then relaxed it for up to 12 steps, towards 0.12 eV/Å. Atoms tagged 0 stayed where the potentials put them, and those tagged 2 moved as one body. The undoped stacks' and crystalline oxides' values were calculated beforehand in the DFT code, with the same PAW files. A threshold shift is the vacuum step of a blank, which is the same stack with a layer of HfO₂, less this stack's.", "check_against_measurements": "This method missed its check: for six elements, differences between mean shifts were 0.32 V off, where 0.25 was allowed and predicting no change gives 0.44. That supports a large change's direction, and not its size. The other quantities are unchecked. No measured shift was compared for In. Measured with Sr alone, in other stacks: the most negative of five caps of unknown dose (Kirsch et al., Applied Physics Letters, 2008), whose shifts were 0.25 to 0.6 V in size (Sivasubramani et al., VLSI Symposium 2007).", "limits": "There is no silicon channel, gate metal or fixed charge, and the layer was put at the interface by hand. The potentials have no explicit long-range electrostatics. PET-MAD's energies favour large dipoles more than r²SCAN's do, so it probably exaggerates differences between layers. The slab's free faces can set its gap. The melt's height is fixed by an assumed volume for each oxide, which the added thickness mostly repeats.", "note": "This is one small glass. Its step scatters from glass to glass by 0.6 to 1.2 V, depending on the layer, so only the mean of many is a prediction. A state's shares are as the DFT code divides it among the atoms, and another division would give other shares.", "zero_of_the_shifts": "The blank only adds HfO₂ to HfO₂, which should shift nothing, yet its vacuum step lies 0.26 ± 0.05 V from that of the stack with no layer, for an unknown cause. So the zero of these shifts is unsure by about that much, and those from the blank were mostly more negative than the measured ones.", "threshold_shift_of_all_cells_V": {"mean": -1.067, "standard_error": 0.08, "cells": 127, "mean_from_the_stack_with_no_layer": -0.805}, "r2SCAN": {"vacuum_step_hafnia_less_silica_eV": -1.016, "slab_gap_eV": 3.057, "highest_filled_state_shares": {"O": 0.95, "Si": 0.03, "Hf": 0.0, "Sr": 0.02, "In": 0.0}, "lowest_empty_state_shares": {"O": 0.49, "Si": 0.02, "Hf": 0.06, "Sr": 0.04, "In": 0.39}, "threshold_shift_V": -0.555, "largest_force_left_eV_per_angstrom": 0.105, "dopants": {"In": {"effective_coordination_number": 5.27, "oxygen_bond_angstrom": 2.169, "share_of_its_oxygens_on_Si": 0.11, "share_of_its_oxygens_on_Hf": 0.78}, "Sr": {"effective_coordination_number": 4.26, "oxygen_bond_angstrom": 2.478, "share_of_its_oxygens_on_Si": 0.84, "share_of_its_oxygens_on_Hf": 0.21}}, "Si_O_Si_bridges": 40, "oxygens_on_one_Si": 16, "O_O_bonds": 0}, "structure_from_the_learned_potentials": {"cell_angstrom": [10.5, 10.5, 29.0], "elements": "O Si Si O O Si Si O O Si O O O O O O Si Si O O O O O Si O O O O O Si O O Si Si Si O O O O O Si O Si O O Si O Si O O O O O O Si Si Si O Si O Si O O O O O Si Si Si O O O O O O O Hf O O Hf Hf O Hf O Hf O O Hf O O O Hf O O Hf O Hf O O Hf O O O O Hf O O O Hf Hf O O O Hf O Hf O Hf O O O Hf O Hf O Hf O O O Hf O O Hf O O Hf O Hf O O O Hf O O Sr O O In O O Sr O Sr Sr O O Sr In O O Sr", "tags": "01110110100100100000110011110000010110001101001101000110001101001101100012212112121121211212222111121122221221122221211121122112121112212211212211111111111111111", "positions_angstrom": [[3.617, 1.126, 7.343], [7.422, 0.279, 11.606], [5.796, 2.778, 11.823], [6.003, 1.099, 11.759], [2.63, 7.328, 5.516], [7.232, 7.556, 11.384], [1.5, 1.267, 10.808], [6.095, 4.151, 5.753], [5.847, 5.505, 15.45], [1.507, 3.139, 6.139], [9.418, 0.23, 5.97], [1.789, 8.079, 9.944], [2.141, 4.634, 5.9], [0.182, 6.115, 5.962], [6.032, 3.102, 10.186], [10.441, 2.784, 5.806], [6.279, 2.517, 5.943], [1.749, 6.162, 6.292], [7.219, 9.412, 6.821], [8.988, 1.961, 7.893], [1.905, 10.331, 11.416], [6.992, 3.375, 12.74], [2.459, 2.173, 5.242], [8.832, 9.543, 6.922], [7.984, 6.495, 10.435], [4.024, 9.038, 10.462], [8.251, 0.355, 12.961], [2.639, 7.998, 12.524], [9.32, 8.074, 6.526], [2.61, 7.685, 8.612], [4.846, 8.746, 6.283], [6.202, 2.205, 7.542], [6.778, 5.261, 6.744], [5.225, 6.805, 16.201], [9.443, 6.507, 6.898], [8.236, 1.018, 10.332], [0.249, 1.143, 9.77], [1.699, 2.822, 7.734], [9.465, 6.393, 8.529], [7.808, 2.2, 5.492], [9.526, 6.793, 12.956], [4.353, 3.356, 12.319], [3.26, 8.761, 6.059], [10.14, 7.148, 11.459], [5.09, 1.649, 5.227], [9.194, 1.832, 6.268], [2.774, 1.812, 9.879], [2.544, 8.846, 11.205], [9.324, 9.931, 8.421], [10.338, 4.793, 10.391], [3.969, 6.852, 8.925], [2.619, 8.9, 7.537], [6.53, 4.688, 8.243], [10.064, 7.675, 14.24], [0.804, 3.947, 16.369], [3.077, 2.262, 8.37], [6.088, 8.315, 7.189], [6.265, 6.781, 6.699], [9.586, 6.182, 10.159], [1.193, 2.438, 11.837], [3.602, 1.123, 5.712], [0.503, 5.457, 15.851], [8.343, 5.433, 6.399], [1.749, 6.509, 7.9], [3.58, 6.391, 16.276], [5.665, 7.111, 11.159], [5.746, 3.326, 8.62], [9.305, 0.892, 9.11], [4.932, 7.824, 9.908], [5.972, 8.356, 8.822], [3.092, 10.142, 5.209], [4.138, 3.494, 8.47], [0.844, 7.371, 17.878], [0.274, 7.874, 21.767], [0.323, 9.625, 23.722], [4.041, 6.157, 19.868], [1.688, 9.623, 22.247], [4.176, 9.713, 19.921], [6.649, 2.6, 20.187], [6.937, 2.616, 22.266], [10.411, 7.834, 19.669], [5.526, 0.871, 21.777], [7.868, 2.655, 18.634], [3.739, 4.415, 18.142], [9.529, 4.367, 23.358], [1.465, 9.677, 16.278], [8.381, 9.621, 23.787], [10.432, 4.408, 19.702], [9.302, 6.094, 19.904], [8.049, 4.366, 21.979], [1.122, 4.253, 18.028], [6.937, 6.117, 22.265], [3.124, 9.621, 23.782], [8.383, 6.121, 23.787], [1.688, 2.622, 22.245], [9.382, 9.743, 19.829], [5.107, 7.91, 19.623], [6.537, 4.222, 18.161], [3.853, 1.012, 17.971], [6.94, 9.618, 22.261], [1.329, 9.596, 19.99], [2.253, 3.203, 16.139], [5.567, 2.617, 23.738], [5.522, 4.366, 21.779], [1.687, 6.123, 22.247], [2.803, 7.874, 21.963], [6.683, 9.404, 19.823], [8.052, 7.868, 21.974], [9.527, 7.869, 23.357], [5.177, 4.428, 19.667], [6.604, 6.134, 20.088], [5.523, 7.862, 21.779], [8.382, 2.616, 23.791], [9.529, 0.87, 23.356], [5.568, 6.115, 23.738], [10.009, 7.382, 16.274], [0.272, 4.372, 21.766], [5.212, 0.872, 19.588], [9.037, 9.536, 16.363], [5.944, 7.074, 17.732], [0.324, 2.622, 23.723], [2.71, 2.665, 18.378], [4.151, 2.632, 19.88], [4.27, 4.37, 23.36], [5.567, 9.619, 23.728], [2.659, 6.187, 18.292], [8.384, 6.353, 16.349], [2.806, 0.871, 21.961], [1.45, 2.672, 20.103], [4.271, 7.87, 23.36], [1.372, 6.105, 20.049], [5.33, 8.194, 15.367], [0.056, 0.962, 19.718], [2.802, 4.375, 21.964], [0.323, 6.121, 23.724], [8.079, 9.827, 18.324], [0.277, 0.876, 21.765], [4.272, 0.869, 23.358], [8.789, 7.871, 18.28], [1.238, 1.16, 18.088], [8.054, 0.869, 21.971], [7.792, 5.992, 18.363], [3.125, 2.622, 23.774], [3.125, 6.124, 23.779], [2.358, 4.331, 10.906], [7.886, 7.333, 12.878], [10.168, 2.808, 15.949], [0.038, 0.707, 16.349], [7.211, 9.184, 11.18], [9.358, 2.642, 20.055], [2.915, 8.38, 14.8], [9.002, 4.311, 18.158], [4.022, 4.133, 14.788], [7.948, 4.457, 14.843], [9.488, 5.224, 13.219], [3.492, 8.009, 18.267], [9.298, 3.155, 11.835], [2.544, 9.837, 18.215], [6.691, 0.939, 18.127], [9.181, 1.081, 18.066], [7.47, 9.16, 14.487]]}, "structure_after_r2SCAN": {"cell_angstrom": [10.5, 10.5, 29.0], "elements": "O Si Si O O Si Si O O Si O O O O O O Si Si O O O O O Si O O O O O Si O O Si Si Si O O O O O Si O Si O O Si O Si O O O O O O Si Si Si O Si O Si O O O O O Si Si Si O O O O O O O Hf O O Hf Hf O Hf O Hf O O Hf O O O Hf O O Hf O Hf O O Hf O O O O Hf O O O Hf Hf O O O Hf O Hf O Hf O O O Hf O Hf O Hf O O O Hf O O Hf O O Hf O Hf O O O Hf O O Sr O O In O O Sr O Sr Sr O O Sr In O O Sr", "tags": "01110110100100100000110011110000010110001101001101000110001101001101100012212112121121211212222111121122221221122221211121122112121112212211212211111111111111111", "positions_angstrom": [[3.617, 1.126, 7.343], [7.381, 0.233, 11.522], [5.744, 2.678, 11.757], [5.934, 0.993, 11.69], [2.63, 7.328, 5.516], [7.22, 7.453, 11.347], [1.48, 1.237, 10.825], [6.095, 4.151, 5.753], [6.026, 5.406, 15.181], [1.507, 3.139, 6.139], [9.418, 0.23, 5.97], [1.751, 8.11, 9.897], [2.141, 4.634, 5.9], [0.182, 6.115, 5.962], [6.081, 3.041, 10.16], [10.441, 2.784, 5.806], [6.279, 2.517, 5.943], [1.749, 6.162, 6.292], [7.219, 9.412, 6.821], [8.988, 1.961, 7.893], [1.887, 10.296, 11.424], [6.891, 3.231, 12.756], [2.459, 2.173, 5.242], [8.832, 9.543, 6.922], [7.917, 6.375, 10.378], [4.013, 9.043, 10.434], [8.28, 0.416, 12.824], [2.643, 7.878, 12.403], [9.32, 8.074, 6.526], [2.61, 7.685, 8.612], [4.846, 8.746, 6.283], [6.202, 2.205, 7.542], [6.778, 5.261, 6.744], [5.393, 6.69, 15.915], [9.443, 6.507, 6.898], [8.122, 0.971, 10.227], [0.172, 1.149, 9.848], [1.699, 2.822, 7.734], [9.465, 6.393, 8.529], [7.808, 2.2, 5.492], [9.551, 6.626, 12.83], [4.287, 3.265, 12.159], [3.26, 8.761, 6.059], [10.147, 6.969, 11.332], [5.09, 1.649, 5.227], [9.194, 1.832, 6.268], [2.722, 1.786, 9.862], [2.525, 8.822, 11.158], [9.324, 9.931, 8.421], [10.199, 4.592, 10.282], [3.969, 6.852, 8.925], [2.619, 8.9, 7.537], [6.53, 4.688, 8.243], [10.171, 7.562, 14.008], [0.955, 3.795, 16.029], [3.077, 2.262, 8.37], [6.088, 8.315, 7.189], [6.265, 6.781, 6.699], [9.514, 6.021, 10.1], [1.178, 2.381, 11.882], [3.602, 1.123, 5.712], [0.688, 5.317, 15.542], [8.343, 5.433, 6.399], [1.749, 6.509, 7.9], [3.758, 6.253, 15.977], [5.634, 7.084, 11.15], [5.746, 3.326, 8.62], [9.277, 0.886, 9.095], [4.921, 7.82, 9.899], [5.972, 8.356, 8.822], [3.092, 10.142, 5.209], [4.138, 3.494, 8.47], [0.999, 7.23, 17.575], [0.386, 7.708, 21.422], [0.435, 9.459, 23.377], [4.171, 5.996, 19.52], [1.801, 9.458, 21.902], [4.288, 9.561, 19.59], [6.764, 2.442, 19.839], [7.05, 2.451, 21.92], [10.542, 7.68, 19.349], [5.639, 0.706, 21.432], [8.0, 2.493, 18.304], [3.875, 4.25, 17.794], [9.642, 4.202, 23.012], [1.558, 9.513, 15.983], [8.494, 9.455, 23.442], [10.564, 4.247, 19.364], [9.432, 5.929, 19.582], [8.161, 4.201, 21.634], [1.252, 4.077, 17.692], [7.05, 5.952, 21.92], [3.237, 9.456, 23.436], [8.496, 5.955, 23.442], [1.801, 2.457, 21.899], [9.504, 9.609, 19.506], [5.226, 7.761, 19.299], [6.671, 4.062, 17.809], [3.984, 0.841, 17.622], [7.053, 9.453, 21.916], [1.45, 9.429, 19.655], [2.391, 3.028, 15.815], [5.68, 2.451, 23.393], [5.634, 4.2, 21.434], [1.8, 5.958, 21.902], [2.916, 7.708, 21.618], [6.799, 9.264, 19.508], [8.164, 7.703, 21.629], [9.64, 7.704, 23.012], [5.304, 4.26, 19.318], [6.725, 5.959, 19.761], [5.636, 7.696, 21.433], [8.494, 2.451, 23.446], [9.642, 0.704, 23.011], [5.681, 5.949, 23.393], [10.15, 7.251, 16.003], [0.384, 4.206, 21.42], [5.338, 0.706, 19.242], [9.17, 9.373, 16.078], [6.1, 6.952, 17.44], [0.437, 2.457, 23.378], [2.841, 2.502, 18.037], [4.272, 2.465, 19.532], [4.383, 4.205, 23.014], [5.679, 9.453, 23.383], [2.8, 6.03, 17.956], [8.54, 6.207, 16.077], [2.918, 0.705, 21.616], [1.57, 2.515, 19.761], [4.383, 7.704, 23.014], [1.498, 5.93, 19.713], [5.489, 8.098, 15.114], [0.178, 0.817, 19.379], [2.914, 4.21, 21.618], [0.436, 5.955, 23.378], [8.208, 9.669, 18.014], [0.389, 0.711, 21.42], [4.384, 0.704, 23.013], [8.931, 7.722, 17.987], [1.365, 1.006, 17.753], [8.167, 0.703, 21.626], [7.937, 5.839, 18.065], [3.238, 2.456, 23.429], [3.237, 5.958, 23.433], [2.221, 4.304, 10.941], [7.925, 7.177, 12.798], [10.304, 2.665, 15.611], [0.173, 0.567, 16.014], [7.226, 9.099, 11.22], [9.475, 2.481, 19.719], [3.075, 8.27, 14.618], [9.134, 4.149, 17.821], [4.224, 4.001, 14.56], [8.056, 4.24, 14.774], [9.505, 5.06, 13.092], [3.627, 7.859, 17.935], [9.243, 2.964, 11.799], [2.662, 9.676, 17.891], [6.818, 0.779, 17.781], [9.308, 0.926, 17.724], [7.582, 9.097, 14.276]]}, "run_times": ["melt and quench of 2 cells with the learned potential PET-MAD, 64 runs (161 atoms): 3,834 to 8,552 s each on 4 vCPUs (AMD EPYC).", "r²SCAN relaxation, 128 runs (161 atoms): 103 to 1,333 s each on 16 vCPUs (AMD EPYC, Intel Xeon).", "HSE06 single point, 4 runs (161 atoms): 414 to 574 s each on 16 vCPUs (AMD EPYC)."]}